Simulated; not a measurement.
{"subject": "A step of wet etching: the Si–N bond of SiF₃–N(SiH₃)₂, attacked in water by water, helped by H₂SO₄, with 3 further water molecules", "context": "The cluster is a free molecule that stands for one site of silicon nitride, with no lattice to hold it. The etchant is met in hot sulfuric acid. Clusters and etchants are crossed systematically, so this needn't be a workable etch, and one step's rate isn't a film's etch rate.", "cluster_smiles": "F[Si:1](F)(F)[N:2]([SiH3])[SiH3]", "etchant_smiles": "[OH2:3].OS(O)(=O)=O", "numbered_atoms": "1 is the centre, 2 leaves it, and 3 or an atom like it attacks. Protons on N, O, S and halogens are free to move, so the names are of the starting forms.", "total_charge": 0, "method": {"search": "A learned potential (OrbMol-v2), with a correction for the solvent that we fitted to DFT, searched at random for the complexes, intermediates and saddles, with protons passing directly or by way of the other molecules. It kept only paths on which the named etchant breaks the named bond, though a water may bind the centre too, and which leave the cluster's other bonds whole. So an attack by another of the molecules, on another bond or on a capping group may be faster. Most of that search ran on a quicker network that we taught to copy the potential, which then refined the lowest. All structures are closed shells, so no path by way of radicals, or of the solid's own electrons and holes, was searched.", "structures_and_vibrations": "B3LYP-D4 in PySCF, in a C-PCM continuum of water with SMD's radii (but at least 2 Å for metals), then converged the lowest candidates, followed each saddle downhill to both its ends by relaxations in short steps, and gave the vibrations, by differences of its forces. Its basis is def2-SVP on H to F, and def2-TZVP on heavier atoms without the main groups' f functions, with diffuse functions on N, chalcogens and halogens. Every structure, vibration and energy here is from DFT or beyond. ", "energies": "Final energies are single points by PySCF, in the def2-TZVPD basis with density fitting, in SMD's continuum of water at 25 °C, with SMD18's radii for Br and I and at least 2 Å for each metal. Elements past Kr have def2's scalar-relativistic core potentials, and there is no other relativity, no spin–orbit coupling and no counterpoise correction. The second continuum is C-PCM, with 1.2 times the van der Waals radii (1.32 Å for H, and at least 2.4 Å for metals) and no surface tensions. The values in a vacuum are on the same structures. There most ions with two or more negative charges don't bind their last electrons, which only the basis holds in. CCSD(T) is a composite estimate of its basis limit in a vacuum, with ωB97M-V's solvation energy added: Hartree–Fock in quadruple zeta, MP2's correlation extrapolated from triple and quadruple zeta (both by PySCF), and Psi4's DLPNO-CCSD(T) less its local MP2 in triple zeta, with its normal cut-offs, but for a tight one on pairs and looser ones on triples. The bases are jun-cc-pV(n+d)Z for H, B to F and Al to Cl, cc-pwCVnZ for the d block, and aug-cc-pwCVnZ less its highest diffuse shell for the heavier p block, with core potentials from Cu on. The d block's outer cores and the heavier p block's d shells are correlated, and other cores are frozen. On 14 small reactions of ours, the local approximation was 0.014 eV (0.6% of their mean size) from canonical CCSD(T) on average, and at most 0.04 eV (3%), and bound every complex a little too weakly.", "charges_and_bond_orders": "Charges, Wiberg's bond orders (both in intrinsic atomic orbitals) and frontier levels are ωB97M-V's in SMD. Atoms are numbered by their lines in that point's own structure, and angles are in degrees.", "free_energies": "A free energy adds to each method's energy the zero-point and thermal terms of a rigid rotor and harmonic oscillator, with Grimme's free-rotor entropy for soft modes, at 1 mol/L. Each state is the lowest arrangement that was found for it, with no symmetry number or entropy of conformers, so values are for one bond. Changes of conformer and of hydrogen bonds, the moves of protons away from an intermediate's centre or within the reactants' and products' complexes, and a metal's uptake of water are all taken to be fast.", "barriers_and_rates": "The barrier is the largest rise in free energy along the path, from the separate reactants, their complex, or any intermediate that is reached before that rise's top. B3LYP-D4, with estimated thermal terms, judges which minima off the path are so reached. But where such a minimum seemed deep enough to raise the barrier, and its way in lay within about 30 kJ/mol of that top, ωB97M-V at 25 °C settles it for all methods. Every method's barrier is along the path that is lowest by ωB97M-V, which needn't be its own lowest. Rates are Eyring's, with no tunnelling or recrossing. The continuum is that of pure water at 25 °C at every temperature, which is a rough stand-in for a hot or concentrated bath, and its own entropy is counted in the energy. Bringing molecules together costs a gas's entropy here, so a barrier from the separate reactants probably grows too fast with temperature, by roughly 15 kJ/mol in 100 K, and these rates give no reliable activation energy."}, "known_errors": "These calculations missed their check against measurements, in every method. On 31 measured rates of molecules in water, ωB97M-V's barriers are 13 kJ/mol (17%) off on average, which is over a hundredfold in rate. It orders 49 of 53 clearly different pairs of molecules' rates rightly, but its differences are about as far off as the measured ones are large. Against 19 etch rates of Si, Ge and their compounds, each taken as one site's barrier, it's 27 kJ/mol (30%) off, and orders only 16 of 21 clear pairs rightly, so it doesn't predict selectivities. Its 22 activation energies are 30 kJ/mol (51%) too low on average. No molecule tested an oxidation, fluoride's attack on Si, or any bond of Si or Ge but Si–O, and nothing tested HfO₂, ZrO₂, a low-k film or any III–V compound but AlN. For Si–N bonds, ωB97M-V's barriers are 38 kJ/mol (40%) too low on average against six etch rates of silicon nitride, and they wrongly make it faster than silica in dilute HF. Water's own path also runs in such a bath, so a barrier above water's doesn't mean that this etchant slows the step. In our own tests, three new searches in place of the one, with an earlier and less thorough way of following them up, moved 102 barriers by 4 kJ/mol (6%) on average, 13 of them by over 10, and by at most 26. Converging and vibrating the structures again in a triple-zeta basis on every atom moved 21 smaller cases' barriers by 1.2 kJ/mol (1.4%) on average, and by at most 4. The forces leave out the grid's response. Adding it, on a finer grid, moved 34 structures' free energies by 0.3 kJ/mol on average (0.4% of a typical barrier), and by at most 3.", "separate_reactants": {"about": "The zero of every level is the cluster alone at 1 mol/L, and the etchant together with its waters at 1 mol/L, each in the continuum. That leaves out the coming together of HSO₄⁻ and H₃O⁺ from a dilute bath, whose free energy is +13 kJ/mol by ωB97M-V at 1 mol/L, from three waters round each.", "cluster": {"centre": "Si2", "centre's_charge": 2.08, "centre's_neighbours": [{"atoms": "Si2–N5", "group": "N(Si)(Si), which leaves", "length_ang": 1.675, "bond_order": 0.83, "charge": -1.36, "hydrogen_bonds_accepted": 0}, {"atoms": "Si2–F1", "group": "F", "length_ang": 1.591, "bond_order": 0.66, "charge": -0.56, "hydrogen_bonds_accepted": 0, "angle_from_the_leaving_atom": 114}, {"atoms": "Si2–F3", "group": "F", "length_ang": 1.592, "bond_order": 0.65, "charge": -0.56, "hydrogen_bonds_accepted": 0, "angle_from_the_leaving_atom": 110}, {"atoms": "Si2–F4", "group": "F", "length_ang": 1.592, "bond_order": 0.66, "charge": -0.56, "hydrogen_bonds_accepted": 0, "angle_from_the_leaving_atom": 114}], "highest_filled_eV": -10.519, "lowest_empty_eV": 0.73}, "etchant_with_its_waters": {"molecules": "HSO₄⁻ + H₃O⁺ + 3 H₂O", "highest_filled_eV": -10.392}}, "mechanism": "associative: the centre takes a new group, and the bond breaks afterwards", "lowest_path_found": [{"point": "the reactants' complex", "molecules": "Si₃H₆NF₃ + HSO₄⁻ + H₃O⁺ + 3 H₂O", "free_energy_at_25_C_kJ_per_mol": {"ωB97M-V": 24.4, "PBE0-D3(BJ)": 29.1, "r²SCAN-D4": 24.9, "LC-ωPBE-D3(BJ)": 25.5, "ωB97M-V in C-PCM": 27.7}, "energy_without_thermal_terms_by_ωB97M-V_kJ_per_mol": -29.7, "centre": "Si2", "centre's_charge": 2.05, "centre's_neighbours": [{"atoms": "Si2–N5", "group": "N(Si)(Si), which leaves", "length_ang": 1.679, "bond_order": 0.83, "charge": -1.35, "hydrogen_bonds_accepted": 0}, {"atoms": "Si2–F1", "group": "F", "length_ang": 1.603, "bond_order": 0.64, "charge": -0.57, "hydrogen_bonds_accepted": 0, "angle_from_the_leaving_atom": 110}, {"atoms": "Si2–F3", "group": "F", "length_ang": 1.586, "bond_order": 0.66, "charge": -0.56, "hydrogen_bonds_accepted": 0, "angle_from_the_leaving_atom": 115}, {"atoms": "Si2–F4", "group": "F", "length_ang": 1.592, "bond_order": 0.65, "charge": -0.56, "hydrogen_bonds_accepted": 0, "angle_from_the_leaving_atom": 116}], "imaginary_modes_counted_as_real_per_cm": ["6i"]}, {"point": "saddle 1", "what": "Between the two ends of its descents, Si2–O13 forms and H32 moves from O12 to O16.", "unstable_mode_per_cm": "96i", "that_mode_mostly_changes": ["Si2–O13"], "free_energy_at_25_C_kJ_per_mol": {"ωB97M-V": 39.0, "PBE0-D3(BJ)": 47.8, "r²SCAN-D4": 42.3, "LC-ωPBE-D3(BJ)": 43.5, "ωB97M-V in C-PCM": 41.4}, "energy_without_thermal_terms_by_ωB97M-V_kJ_per_mol": -24.4, "centre": "Si2", "centre's_charge": 2.01, "centre's_neighbours": [{"atoms": "Si2–N5", "group": "N(Si)(Si), which leaves", "length_ang": 1.688, "bond_order": 0.81, "charge": -1.35, "hydrogen_bonds_accepted": 0}, {"atoms": "Si2–F1", "group": "F", "length_ang": 1.628, "bond_order": 0.59, "charge": -0.59, "hydrogen_bonds_accepted": 0, "angle_from_the_leaving_atom": 102}, {"atoms": "Si2–F3", "group": "F", "length_ang": 1.607, "bond_order": 0.62, "charge": -0.56, "hydrogen_bonds_accepted": 1, "angle_from_the_leaving_atom": 118}, {"atoms": "Si2–F4", "group": "F", "length_ang": 1.6, "bond_order": 0.64, "charge": -0.57, "hydrogen_bonds_accepted": 0, "angle_from_the_leaving_atom": 122}, {"atoms": "Si2–O13", "group": "O(S)", "length_ang": 2.324, "bond_order": 0.19, "charge": -0.96, "hydrogen_bonds_accepted": 0, "angle_from_the_leaving_atom": 84}], "other_changing_bonds": [{"atoms": "O12–H32", "length_ang": 1.04, "bond_order": 0.64}, {"atoms": "O16–H32", "length_ang": 1.51, "bond_order": 0.2}]}, {"point": "intermediate 1", "what": "an adduct", "molecules": "Si₃H₆NSO₄F₃²⁻ + 2 H₃O⁺ + 2 H₂O", "free_energy_at_25_C_kJ_per_mol": {"ωB97M-V": 34.4, "PBE0-D3(BJ)": 35.6, "r²SCAN-D4": 32.3, "LC-ωPBE-D3(BJ)": 32.1, "ωB97M-V in C-PCM": 51.2}, "energy_without_thermal_terms_by_ωB97M-V_kJ_per_mol": -35.5, "centre": "Si2", "centre's_charge": 1.95, "centre's_neighbours": [{"atoms": "Si2–N5", "group": "N(Si)(Si), which leaves", "length_ang": 1.736, "bond_order": 0.74, "charge": -1.33, "hydrogen_bonds_accepted": 0}, {"atoms": "Si2–F1", "group": "F", "length_ang": 1.688, "bond_order": 0.51, "charge": -0.62, "hydrogen_bonds_accepted": 0, "angle_from_the_leaving_atom": 93}, {"atoms": "Si2–F3", "group": "F", "length_ang": 1.635, "bond_order": 0.61, "charge": -0.59, "hydrogen_bonds_accepted": 0, "angle_from_the_leaving_atom": 122}, {"atoms": "Si2–F4", "group": "F", "length_ang": 1.726, "bond_order": 0.46, "charge": -0.59, "hydrogen_bonds_accepted": 1, "angle_from_the_leaving_atom": 91}, {"atoms": "Si2–O9", "group": "O(S)", "length_ang": 1.713, "bond_order": 0.6, "charge": -0.94, "hydrogen_bonds_accepted": 0, "angle_from_the_leaving_atom": 122}]}, {"point": "saddle 2", "what": "Between the two ends of its descents, H32 moves from O16 to N5.", "unstable_mode_per_cm": "1022i", "that_mode_mostly_changes": ["N5–H32", "O16–H32"], "free_energy_at_25_C_kJ_per_mol": {"ωB97M-V": 47.5, "PBE0-D3(BJ)": 45.0, "r²SCAN-D4": 38.3, "LC-ωPBE-D3(BJ)": 41.6, "ωB97M-V in C-PCM": 53.9}, "energy_without_thermal_terms_by_ωB97M-V_kJ_per_mol": -13.9, "centre": "Si2", "centre's_charge": 1.97, "centre's_neighbours": [{"atoms": "Si2–N5", "group": "NH(Si)(Si), which leaves", "length_ang": 1.808, "bond_order": 0.61, "charge": -1.22, "hydrogen_bonds_accepted": 0}, {"atoms": "Si2–F1", "group": "F", "length_ang": 1.679, "bond_order": 0.52, "charge": -0.62, "hydrogen_bonds_accepted": 0, "angle_from_the_leaving_atom": 90}, {"atoms": "Si2–F3", "group": "F", "length_ang": 1.626, "bond_order": 0.63, "charge": -0.58, "hydrogen_bonds_accepted": 0, "angle_from_the_leaving_atom": 122}, {"atoms": "Si2–F4", "group": "F", "length_ang": 1.704, "bond_order": 0.48, "charge": -0.59, "hydrogen_bonds_accepted": 1, "angle_from_the_leaving_atom": 91}, {"atoms": "Si2–O9", "group": "O(S)", "length_ang": 1.686, "bond_order": 0.65, "charge": -0.94, "hydrogen_bonds_accepted": 0, "angle_from_the_leaving_atom": 117}], "other_changing_bonds": [{"atoms": "N5–H32", "length_ang": 1.286, "bond_order": 0.43}, {"atoms": "O16–H32", "length_ang": 1.248, "bond_order": 0.39}]}, {"point": "intermediate 2", "what": "an adduct", "molecules": "Si₃H₇NSO₄F₃⁻ + H₃O⁺ + 3 H₂O", "free_energy_at_25_C_kJ_per_mol": {"ωB97M-V": 20.7, "PBE0-D3(BJ)": 24.4, "r²SCAN-D4": 20.8, "LC-ωPBE-D3(BJ)": 16.5, "ωB97M-V in C-PCM": 22.8}, "energy_without_thermal_terms_by_ωB97M-V_kJ_per_mol": -46.4, "centre": "Si2", "centre's_charge": 2.0, "centre's_neighbours": [{"atoms": "Si2–N5", "group": "NH(Si)(Si), which leaves", "length_ang": 1.962, "bond_order": 0.45, "charge": -1.11, "hydrogen_bonds_accepted": 0}, {"atoms": "Si2–F1", "group": "F", "length_ang": 1.627, "bond_order": 0.6, "charge": -0.58, "hydrogen_bonds_accepted": 0, "angle_from_the_leaving_atom": 87}, {"atoms": "Si2–F3", "group": "F", "length_ang": 1.652, "bond_order": 0.58, "charge": -0.61, "hydrogen_bonds_accepted": 0, "angle_from_the_leaving_atom": 178}, {"atoms": "Si2–F4", "group": "F", "length_ang": 1.622, "bond_order": 0.61, "charge": -0.58, "hydrogen_bonds_accepted": 0, "angle_from_the_leaving_atom": 87}, {"atoms": "Si2–O9", "group": "O(S)", "length_ang": 1.672, "bond_order": 0.65, "charge": -0.95, "hydrogen_bonds_accepted": 0, "angle_from_the_leaving_atom": 86}]}, {"point": "saddle 3", "what": "Between the two ends of its descents, Si2–O14 forms.", "unstable_mode_per_cm": "78i", "that_mode_mostly_changes": ["Si2–O14"], "free_energy_at_25_C_kJ_per_mol": {"ωB97M-V": 44.1, "PBE0-D3(BJ)": 54.2, "r²SCAN-D4": 45.1, "LC-ωPBE-D3(BJ)": 45.1, "ωB97M-V in C-PCM": 42.9}, "energy_without_thermal_terms_by_ωB97M-V_kJ_per_mol": -24.9, "centre": "Si2", "centre's_charge": 1.99, "centre's_neighbours": [{"atoms": "Si2–N5", "group": "NH(Si)(Si), which leaves", "length_ang": 1.961, "bond_order": 0.46, "charge": -1.09, "hydrogen_bonds_accepted": 0}, {"atoms": "Si2–F1", "group": "F", "length_ang": 1.631, "bond_order": 0.6, "charge": -0.59, "hydrogen_bonds_accepted": 0, "angle_from_the_leaving_atom": 86}, {"atoms": "Si2–F3", "group": "F", "length_ang": 1.644, "bond_order": 0.59, "charge": -0.6, "hydrogen_bonds_accepted": 0, "angle_from_the_leaving_atom": 171}, {"atoms": "Si2–F4", "group": "F", "length_ang": 1.621, "bond_order": 0.6, "charge": -0.58, "hydrogen_bonds_accepted": 0, "angle_from_the_leaving_atom": 92}, {"atoms": "Si2–O11", "group": "O(S)", "length_ang": 1.691, "bond_order": 0.62, "charge": -0.94, "hydrogen_bonds_accepted": 0, "angle_from_the_leaving_atom": 84}, {"atoms": "Si2–O14", "group": "OH₂", "length_ang": 3.016, "bond_order": 0.05, "charge": -0.75, "hydrogen_bonds_accepted": 1, "angle_from_the_leaving_atom": 86}]}, {"point": "intermediate 3", "what": "an adduct", "molecules": "Si₃H₉NSO₅F₃⁻ + H₃O⁺ + 2 H₂O", "free_energy_at_25_C_kJ_per_mol": {"ωB97M-V": -4.4, "PBE0-D3(BJ)": 7.0, "r²SCAN-D4": -3.7, "LC-ωPBE-D3(BJ)": -8.9, "ωB97M-V in C-PCM": 1.2}, "energy_without_thermal_terms_by_ωB97M-V_kJ_per_mol": -76.7, "centre": "Si2", "centre's_charge": 1.91, "centre's_neighbours": [{"atoms": "Si2–N5", "group": "NH(Si)(Si), which leaves", "length_ang": 1.943, "bond_order": 0.47, "charge": -1.09, "hydrogen_bonds_accepted": 0}, {"atoms": "Si2–F1", "group": "F", "length_ang": 1.699, "bond_order": 0.48, "charge": -0.59, "hydrogen_bonds_accepted": 1, "angle_from_the_leaving_atom": 90}, {"atoms": "Si2–F3", "group": "F", "length_ang": 1.676, "bond_order": 0.53, "charge": -0.61, "hydrogen_bonds_accepted": 0, "angle_from_the_leaving_atom": 92}, {"atoms": "Si2–F4", "group": "F", "length_ang": 1.669, "bond_order": 0.53, "charge": -0.63, "hydrogen_bonds_accepted": 0, "angle_from_the_leaving_atom": 90}, {"atoms": "Si2–O12", "group": "O(S)", "length_ang": 1.779, "bond_order": 0.52, "charge": -0.95, "hydrogen_bonds_accepted": 0, "angle_from_the_leaving_atom": 92}, {"atoms": "Si2–O16", "group": "OH₂", "length_ang": 1.842, "bond_order": 0.45, "charge": -0.69, "hydrogen_bonds_accepted": 0, "angle_from_the_leaving_atom": 179}]}, {"point": "saddle 4", "what": "Between the two ends of its descents, Si2–O11 breaks, H26 moves from O15 to O11 and H27 moves from O14 to O8.", "unstable_mode_per_cm": "58i", "that_mode_mostly_changes": ["Si2–O11"], "free_energy_at_25_C_kJ_per_mol": {"ωB97M-V": 39.1, "PBE0-D3(BJ)": 47.4, "r²SCAN-D4": 37.7, "LC-ωPBE-D3(BJ)": 36.9, "ωB97M-V in C-PCM": 39.4}, "energy_without_thermal_terms_by_ωB97M-V_kJ_per_mol": -25.9, "centre": "Si2", "centre's_charge": 1.99, "centre's_neighbours": [{"atoms": "Si2–N5", "group": "NH(Si)(Si), which leaves", "length_ang": 1.874, "bond_order": 0.54, "charge": -1.09, "hydrogen_bonds_accepted": 0}, {"atoms": "Si2–F1", "group": "F", "length_ang": 1.62, "bond_order": 0.61, "charge": -0.58, "hydrogen_bonds_accepted": 0, "angle_from_the_leaving_atom": 106}, {"atoms": "Si2–F3", "group": "F", "length_ang": 1.664, "bond_order": 0.54, "charge": -0.6, "hydrogen_bonds_accepted": 0, "angle_from_the_leaving_atom": 88}, {"atoms": "Si2–F4", "group": "F", "length_ang": 1.653, "bond_order": 0.55, "charge": -0.62, "hydrogen_bonds_accepted": 0, "angle_from_the_leaving_atom": 88}, {"atoms": "Si2–O11", "group": "OH(S)", "length_ang": 2.9, "bond_order": 0.05, "charge": -0.84, "hydrogen_bonds_accepted": 0, "angle_from_the_leaving_atom": 70}, {"atoms": "Si2–O14", "group": "OH₂", "length_ang": 1.716, "bond_order": 0.6, "charge": -0.72, "hydrogen_bonds_accepted": 0, "angle_from_the_leaving_atom": 143}], "other_changing_bonds": [{"atoms": "O8–H27", "length_ang": 1.377, "bond_order": 0.28}, {"atoms": "O11–H26", "length_ang": 1.029, "bond_order": 0.65}, {"atoms": "O14–H27", "length_ang": 1.086, "bond_order": 0.54}, {"atoms": "O15–H26", "length_ang": 1.527, "bond_order": 0.19}]}, {"point": "intermediate 4", "what": "an adduct", "molecules": "Si₃H₈NOF₃ + HSO₄⁻ + H₃O⁺ + 2 H₂O", "free_energy_at_25_C_kJ_per_mol": {"ωB97M-V": 12.5, "PBE0-D3(BJ)": 16.7, "r²SCAN-D4": 11.5, "LC-ωPBE-D3(BJ)": 9.7, "ωB97M-V in C-PCM": 15.7}, "energy_without_thermal_terms_by_ωB97M-V_kJ_per_mol": -62.1, "centre": "Si2", "centre's_charge": 2.0, "centre's_neighbours": [{"atoms": "Si2–N5", "group": "NH(Si)(Si), which leaves", "length_ang": 1.982, "bond_order": 0.44, "charge": -1.1, "hydrogen_bonds_accepted": 0}, {"atoms": "Si2–F1", "group": "F", "length_ang": 1.627, "bond_order": 0.6, "charge": -0.58, "hydrogen_bonds_accepted": 0, "angle_from_the_leaving_atom": 87}, {"atoms": "Si2–F3", "group": "F", "length_ang": 1.663, "bond_order": 0.57, "charge": -0.62, "hydrogen_bonds_accepted": 0, "angle_from_the_leaving_atom": 177}, {"atoms": "Si2–F4", "group": "F", "length_ang": 1.638, "bond_order": 0.58, "charge": -0.57, "hydrogen_bonds_accepted": 1, "angle_from_the_leaving_atom": 87}, {"atoms": "Si2–O8", "group": "OH", "length_ang": 1.647, "bond_order": 0.72, "charge": -0.87, "hydrogen_bonds_accepted": 1, "angle_from_the_leaving_atom": 88}]}, {"point": "saddle 5", "what": "Between the two ends of its descents, Si2–N5 breaks.", "unstable_mode_per_cm": "86i", "that_mode_mostly_changes": ["Si2–N5"], "free_energy_at_25_C_kJ_per_mol": {"ωB97M-V": 22.6, "PBE0-D3(BJ)": 28.1, "r²SCAN-D4": 19.5, "LC-ωPBE-D3(BJ)": 26.3, "ωB97M-V in C-PCM": 17.9}, "energy_without_thermal_terms_by_ωB97M-V_kJ_per_mol": -41.5, "centre": "Si2", "centre's_charge": 2.07, "centre's_neighbours": [{"atoms": "Si2–N5", "group": "NH(Si)(Si), which leaves", "length_ang": 2.581, "bond_order": 0.16, "charge": -1.15, "hydrogen_bonds_accepted": 0}, {"atoms": "Si2–F1", "group": "F", "length_ang": 1.601, "bond_order": 0.63, "charge": -0.56, "hydrogen_bonds_accepted": 0, "angle_from_the_leaving_atom": 78}, {"atoms": "Si2–F3", "group": "F", "length_ang": 1.612, "bond_order": 0.62, "charge": -0.59, "hydrogen_bonds_accepted": 0, "angle_from_the_leaving_atom": 175}, {"atoms": "Si2–F4", "group": "F", "length_ang": 1.594, "bond_order": 0.65, "charge": -0.56, "hydrogen_bonds_accepted": 0, "angle_from_the_leaving_atom": 78}, {"atoms": "Si2–O14", "group": "OH", "length_ang": 1.601, "bond_order": 0.81, "charge": -0.88, "hydrogen_bonds_accepted": 1, "angle_from_the_leaving_atom": 85}]}, {"point": "the products' complex", "molecules": "SiH₂O₂F₃⁻ + HSO₄⁻ + Si₂H₈N⁺ + H₃O⁺ + H₂O", "free_energy_at_25_C_kJ_per_mol": {"ωB97M-V": -15.2, "PBE0-D3(BJ)": -13.0, "r²SCAN-D4": -19.2, "LC-ωPBE-D3(BJ)": -18.1, "ωB97M-V in C-PCM": -15.4}, "energy_without_thermal_terms_by_ωB97M-V_kJ_per_mol": -85.1, "centre": "Si2", "centre's_charge": 2.02, "centre's_neighbours": [{"atoms": "Si2–N5", "group": "NH₂(Si)(Si), which leaves", "length_ang": 3.96, "bond_order": 0, "charge": -0.96, "hydrogen_bonds_accepted": 0}, {"atoms": "Si2–F1", "group": "F", "length_ang": 1.632, "bond_order": 0.6, "charge": -0.6, "hydrogen_bonds_accepted": 0}, {"atoms": "Si2–F3", "group": "F", "length_ang": 1.692, "bond_order": 0.52, "charge": -0.64, "hydrogen_bonds_accepted": 0}, {"atoms": "Si2–F4", "group": "F", "length_ang": 1.715, "bond_order": 0.47, "charge": -0.61, "hydrogen_bonds_accepted": 1}, {"atoms": "Si2–O8", "group": "OH", "length_ang": 1.679, "bond_order": 0.66, "charge": -0.85, "hydrogen_bonds_accepted": 1}, {"atoms": "Si2–O14", "group": "OH", "length_ang": 1.669, "bond_order": 0.69, "charge": -0.88, "hydrogen_bonds_accepted": 1}]}], "barrier": {"at_25_C_kJ_per_mol": {"ωB97M-V": 47.5, "PBE0-D3(BJ)": 54.2, "r²SCAN-D4": 45.1, "LC-ωPBE-D3(BJ)": 45.8, "ωB97M-V in C-PCM": 53.9}, "range_over_the_methods_kJ_per_mol": 9.1, "that_range_as_percent_of_ωB97M-V's_barrier": 19, "by_ωB97M-V_it_runs": "from the separate reactants to saddle 2", "its_parts_by_ωB97M-V_kJ_per_mol": {"energy_in_a_vacuum": 12.7, "the_continuum": -26.6, "zero_point_energy": 0.3, "thermal_enthalpy": -2.3, "minus_T_times_entropy": 63.4}, "the_same_rise_by_the_structures'_B3LYP-D4_kJ_per_mol": 38.6}, "rates": [{"celsius": 25, "barrier_by_ωB97M-V_kJ_per_mol": 47.5, "log10_of_the_rate_per_second_with_1_mol_per_L_of_etchant_with_its_parts_together": {"ωB97M-V": 4.5, "PBE0-D3(BJ)": 3.3, "r²SCAN-D4": 4.9, "LC-ωPBE-D3(BJ)": 4.8, "ωB97M-V in C-PCM": 3.4}}, {"celsius": 80, "barrier_by_ωB97M-V_kJ_per_mol": 59.2, "log10_of_the_rate_per_second_with_1_mol_per_L_of_etchant_with_its_parts_together": {"ωB97M-V": 4.1, "PBE0-D3(BJ)": 3.2, "r²SCAN-D4": 4.6, "LC-ωPBE-D3(BJ)": 4.6, "ωB97M-V in C-PCM": 3.2}}, {"celsius": 160, "barrier_by_ωB97M-V_kJ_per_mol": 76.0, "log10_of_the_rate_per_second_with_1_mol_per_L_of_etchant_with_its_parts_together": {"ωB97M-V": 3.8, "PBE0-D3(BJ)": 3.2, "r²SCAN-D4": 4.3, "LC-ωPBE-D3(BJ)": 4.3, "ωB97M-V in C-PCM": 3.0}}], "another_path": {"mechanism": "associative: the centre takes a new group, and the bond breaks afterwards", "points": ["the reactants' complex", "saddle 1", "intermediate 1", "saddle 2", "intermediate 2", "saddle 3", "intermediate 3", {"point": "saddle 6", "what": "Between the two ends of its descents, H23 moves from O8 to O12.", "unstable_mode_per_cm": "516i", "that_mode_mostly_changes": ["O12–H23", "O8–H23"], "free_energy_at_25_C_kJ_per_mol": {"ωB97M-V": 21.5, "PBE0-D3(BJ)": 33.7, "r²SCAN-D4": 19.1, "LC-ωPBE-D3(BJ)": 18.5, "ωB97M-V in C-PCM": 27.7}, "energy_without_thermal_terms_by_ωB97M-V_kJ_per_mol": -43.8, "note": "By ωB97M-V, with the thermal terms, it lies under a neighbouring minimum, and so is no barrier from that side.", "centre": "Si2", "centre's_charge": 1.92, "centre's_neighbours": [{"atoms": "Si2–N5", "group": "NH(Si)(Si), which leaves", "length_ang": 1.943, "bond_order": 0.47, "charge": -1.09, "hydrogen_bonds_accepted": 0}, {"atoms": "Si2–F1", "group": "F", "length_ang": 1.669, "bond_order": 0.52, "charge": -0.61, "hydrogen_bonds_accepted": 0, "angle_from_the_leaving_atom": 91}, {"atoms": "Si2–F3", "group": "F", "length_ang": 1.668, "bond_order": 0.53, "charge": -0.61, "hydrogen_bonds_accepted": 0, "angle_from_the_leaving_atom": 91}, {"atoms": "Si2–F4", "group": "F", "length_ang": 1.656, "bond_order": 0.54, "charge": -0.62, "hydrogen_bonds_accepted": 0, "angle_from_the_leaving_atom": 90}, {"atoms": "Si2–O12", "group": "O(S)", "length_ang": 1.905, "bond_order": 0.4, "charge": -0.85, "hydrogen_bonds_accepted": 1, "angle_from_the_leaving_atom": 88}, {"atoms": "Si2–O16", "group": "OH₂", "length_ang": 1.802, "bond_order": 0.49, "charge": -0.71, "hydrogen_bonds_accepted": 0, "angle_from_the_leaving_atom": 176}], "other_changing_bonds": [{"atoms": "O8–H23", "length_ang": 1.195, "bond_order": 0.42}, {"atoms": "O12–H23", "length_ang": 1.223, "bond_order": 0.4}]}, {"point": "intermediate 5", "what": "an adduct", "molecules": "Si₃H₁₀NSO₅F₃ + 3 H₂O", "free_energy_at_25_C_kJ_per_mol": {"ωB97M-V": 23.6, "PBE0-D3(BJ)": 37.0, "r²SCAN-D4": 22.8, "LC-ωPBE-D3(BJ)": 23.0, "ωB97M-V in C-PCM": 22.1}, "energy_without_thermal_terms_by_ωB97M-V_kJ_per_mol": -47.6, "centre": "Si2", "centre's_charge": 1.93, "centre's_neighbours": [{"atoms": "Si2–N5", "group": "NH(Si)(Si), which leaves", "length_ang": 1.938, "bond_order": 0.48, "charge": -1.08, "hydrogen_bonds_accepted": 0}, {"atoms": "Si2–F1", "group": "F", "length_ang": 1.657, "bond_order": 0.55, "charge": -0.6, "hydrogen_bonds_accepted": 0, "angle_from_the_leaving_atom": 92}, {"atoms": "Si2–F3", "group": "F", "length_ang": 1.663, "bond_order": 0.53, "charge": -0.61, "hydrogen_bonds_accepted": 0, "angle_from_the_leaving_atom": 91}, {"atoms": "Si2–F4", "group": "F", "length_ang": 1.651, "bond_order": 0.55, "charge": -0.62, "hydrogen_bonds_accepted": 0, "angle_from_the_leaving_atom": 89}, {"atoms": "Si2–O11", "group": "OH(S)", "length_ang": 1.975, "bond_order": 0.35, "charge": -0.79, "hydrogen_bonds_accepted": 0, "angle_from_the_leaving_atom": 86}, {"atoms": "Si2–O14", "group": "OH₂", "length_ang": 1.789, "bond_order": 0.51, "charge": -0.71, "hydrogen_bonds_accepted": 0, "angle_from_the_leaving_atom": 174}]}, {"point": "saddle 7", "what": "Between the two ends of its descents, Si2–O11 breaks.", "unstable_mode_per_cm": "50i", "that_mode_mostly_changes": ["Si2–O11"], "free_energy_at_25_C_kJ_per_mol": {"ωB97M-V": 40.4, "PBE0-D3(BJ)": 48.8, "r²SCAN-D4": 39.5, "LC-ωPBE-D3(BJ)": 38.4, "ωB97M-V in C-PCM": 38.7}, "energy_without_thermal_terms_by_ωB97M-V_kJ_per_mol": -26.3, "centre": "Si2", "centre's_charge": 1.99, "centre's_neighbours": [{"atoms": "Si2–N5", "group": "NH(Si)(Si), which leaves", "length_ang": 1.878, "bond_order": 0.54, "charge": -1.09, "hydrogen_bonds_accepted": 0}, {"atoms": "Si2–F1", "group": "F", "length_ang": 1.662, "bond_order": 0.54, "charge": -0.6, "hydrogen_bonds_accepted": 0, "angle_from_the_leaving_atom": 88}, {"atoms": "Si2–F3", "group": "F", "length_ang": 1.62, "bond_order": 0.61, "charge": -0.58, "hydrogen_bonds_accepted": 0, "angle_from_the_leaving_atom": 106}, {"atoms": "Si2–F4", "group": "F", "length_ang": 1.654, "bond_order": 0.55, "charge": -0.62, "hydrogen_bonds_accepted": 0, "angle_from_the_leaving_atom": 88}, {"atoms": "Si2–O11", "group": "OH(S)", "length_ang": 2.864, "bond_order": 0.06, "charge": -0.82, "hydrogen_bonds_accepted": 0, "angle_from_the_leaving_atom": 71}, {"atoms": "Si2–O14", "group": "OH₂", "length_ang": 1.715, "bond_order": 0.61, "charge": -0.72, "hydrogen_bonds_accepted": 0, "angle_from_the_leaving_atom": 144}]}, {"point": "intermediate 6", "what": "an adduct", "molecules": "Si₃H₉NOF₃⁺ + HSO₄⁻ + 3 H₂O", "free_energy_at_25_C_kJ_per_mol": {"ωB97M-V": 31.3, "PBE0-D3(BJ)": 35.9, "r²SCAN-D4": 28.8, "LC-ωPBE-D3(BJ)": 25.8, "ωB97M-V in C-PCM": 32.6}, "energy_without_thermal_terms_by_ωB97M-V_kJ_per_mol": -30.8, "centre": "Si2", "centre's_charge": 2.0, "centre's_neighbours": [{"atoms": "Si2–N5", "group": "NH(Si)(Si), which leaves", "length_ang": 1.846, "bond_order": 0.55, "charge": -1.11, "hydrogen_bonds_accepted": 0}, {"atoms": "Si2–F1", "group": "F", "length_ang": 1.675, "bond_order": 0.52, "charge": -0.62, "hydrogen_bonds_accepted": 0, "angle_from_the_leaving_atom": 89}, {"atoms": "Si2–F3", "group": "F", "length_ang": 1.624, "bond_order": 0.62, "charge": -0.58, "hydrogen_bonds_accepted": 0, "angle_from_the_leaving_atom": 116}, {"atoms": "Si2–F4", "group": "F", "length_ang": 1.664, "bond_order": 0.54, "charge": -0.63, "hydrogen_bonds_accepted": 0, "angle_from_the_leaving_atom": 90}, {"atoms": "Si2–O16", "group": "OH₂", "length_ang": 1.688, "bond_order": 0.64, "charge": -0.74, "hydrogen_bonds_accepted": 0, "angle_from_the_leaving_atom": 122}]}, {"point": "saddle 8", "what": "Between the two ends of its descents, H28 moves from O14 to O15.", "unstable_mode_per_cm": "318i", "that_mode_mostly_changes": ["O15–H28", "O14–H28"], "free_energy_at_25_C_kJ_per_mol": {"ωB97M-V": 29.6, "PBE0-D3(BJ)": 33.7, "r²SCAN-D4": 26.2, "LC-ωPBE-D3(BJ)": 23.6, "ωB97M-V in C-PCM": 30.9}, "energy_without_thermal_terms_by_ωB97M-V_kJ_per_mol": -30.0, "note": "By ωB97M-V, with the thermal terms, it lies under a neighbouring minimum, and so is no barrier from that side.", "centre": "Si2", "centre's_charge": 2.0, "centre's_neighbours": [{"atoms": "Si2–N5", "group": "NH(Si)(Si), which leaves", "length_ang": 1.85, "bond_order": 0.55, "charge": -1.1, "hydrogen_bonds_accepted": 0}, {"atoms": "Si2–F1", "group": "F", "length_ang": 1.626, "bond_order": 0.62, "charge": -0.58, "hydrogen_bonds_accepted": 0, "angle_from_the_leaving_atom": 115}, {"atoms": "Si2–F3", "group": "F", "length_ang": 1.678, "bond_order": 0.52, "charge": -0.62, "hydrogen_bonds_accepted": 0, "angle_from_the_leaving_atom": 89}, {"atoms": "Si2–F4", "group": "F", "length_ang": 1.667, "bond_order": 0.54, "charge": -0.63, "hydrogen_bonds_accepted": 0, "angle_from_the_leaving_atom": 90}, {"atoms": "Si2–O14", "group": "OH₂", "length_ang": 1.68, "bond_order": 0.66, "charge": -0.76, "hydrogen_bonds_accepted": 0, "angle_from_the_leaving_atom": 122}], "other_changing_bonds": [{"atoms": "O14–H28", "length_ang": 1.152, "bond_order": 0.46}, {"atoms": "O15–H28", "length_ang": 1.267, "bond_order": 0.36}]}, "intermediate 4", "saddle 5", "the products' complex"], "barrier_at_25_C_kJ_per_mol": {"ωB97M-V": 47.5, "PBE0-D3(BJ)": 54.2, "r²SCAN-D4": 45.1, "LC-ωPBE-D3(BJ)": 47.3, "ωB97M-V in C-PCM": 53.9}}, "net_reaction": {"about": "That bond's reaction with the neutral reagent, between separate molecules in the continuum with no explicit water, each at 1 mol/L but for water, which is pure. Against eight measured equilibria, ωB97M-V's net reactions are 28 kJ/mol (109%) too favourable for the four in which HF replaces a borate's OH, and 6 (47%) off on average for the rest.", "smiles": "F[Si](F)(F)N([SiH3])[SiH3] + O >> O[Si](F)(F)F + [SiH3]N[SiH3]", "free_energy_at_25_C_kJ_per_mol": {"ωB97M-V": -38.2, "PBE0-D3(BJ)": -36.5, "r²SCAN-D4": -42.2, "LC-ωPBE-D3(BJ)": -33.6, "CCSD(T)": -39.1, "ωB97M-V in C-PCM": -42.2}, "energy_without_thermal_terms_by_ωB97M-V_kJ_per_mol": -18.8}, "other_saddles_or_held_points": {"about": "These are the structures' own B3LYP-D4 energies, with no thermal terms, above the reactants' complex. None is on the paths above.", "list": [{"between": ["an adduct", "an adduct"], "is_a_saddle": true, "energy_kJ_per_mol": -23.3, "changing_bonds_ang": ["O–H 1.19", "O–H 1.23"]}, {"between": ["intermediate 4", "an adduct"], "is_a_saddle": true, "energy_kJ_per_mol": 1.8, "changing_bonds_ang": ["Si–O 2.83", "O–H 1.03", "O–H 1.51"]}, {"between": ["the products' complex", "an adduct"], "is_a_saddle": true, "energy_kJ_per_mol": 5.7, "changing_bonds_ang": ["Si–N 2.86"]}, {"between": ["intermediate 5", "intermediate 4"], "is_a_saddle": true, "energy_kJ_per_mol": 12.9, "changing_bonds_ang": ["Si–O 2.85", "O–H 1.35", "O–H 1.10"]}, {"between": ["intermediate 4", "an adduct"], "is_a_saddle": true, "energy_kJ_per_mol": 15.9, "changing_bonds_ang": ["Si–O 2.77"]}, {"between": ["the reactants' complex", "an adduct"], "is_a_saddle": true, "energy_kJ_per_mol": 26.7, "changing_bonds_ang": ["Si–O 2.39"]}, {"between": ["intermediate 6", "an adduct"], "is_a_saddle": true, "energy_kJ_per_mol": 33.6, "changing_bonds_ang": ["N–H 1.39", "O–H 1.15"]}]}, "starts_in_the_search": 8813, "series": ["Si–N(SiH₃)₂, with NH₂ or F on the centre, in which what changes is the number of F groups on the centre", "SiF₃ bound to N, in which what changes is the group that leaves", "SiF₃ bound to SiH₃ through a bridge, in which what changes is the bridge", "SiF₃–N(SiH₃)₂ with each etchant"], "structures_ang": {"the separate cluster": ["F -1.927 -1.935 0.408", "Si -1.650 -0.385 0.175", "F -2.467 0.034 -1.125", "F -2.358 0.335 1.406", "N -0.030 0.000 -0.006", "Si 1.137 -0.373 1.275", "Si 0.601 0.782 -1.466", "H 1.771 0.876 1.752", "H 2.174 -1.291 0.753", "H 0.373 -1.018 2.368", "H 2.046 0.982 -1.212", "H 0.401 -0.089 -2.646", "H -0.073 2.082 -1.682"], "the reactants' complex": ["F 0.626 3.461 -1.900", "Si 0.713 2.292 -0.807", "F 2.106 2.524 -0.083", "F 0.834 0.994 -1.719", "N -0.626 2.360 0.206", "Si -2.253 2.470 -0.486", "Si -0.561 2.374 1.975", "O -1.094 -1.157 -2.221", "O 1.033 0.013 0.998", "S 2.293 -0.737 1.185", "O 2.035 -2.079 1.711", "O 3.288 0.014 1.920", "O 2.919 -0.918 -0.255", "O -0.310 -3.442 1.118", "O 1.418 -2.346 -1.801", "O -1.177 -1.171 0.374", "H -2.196 1.940 -1.867", "H -2.727 3.873 -0.502", "H -3.157 1.655 0.357", "H 0.809 2.678 2.430", "H -1.055 1.103 2.543", "H -1.486 3.453 2.407", "H 0.536 -1.956 -1.993", "H -1.037 -0.258 -2.585", "H -0.708 -3.816 1.921", "H 0.565 -3.082 1.396", "H -1.222 -1.161 -0.639", "H -1.803 -1.601 -2.714", "H 2.306 -1.472 -0.860", "H 1.231 -3.208 -1.396", "H -0.967 -2.141 0.665", "H -0.334 -0.659 0.624"], "saddle 1": ["F 0.943 2.588 -3.125", "Si 0.802 1.678 -1.782", "F -0.756 1.306 -1.913", "F 1.744 0.474 -2.254", "N 1.271 2.749 -0.565", "Si 0.558 2.787 1.046", "Si 2.462 3.996 -0.928", "O -2.384 -0.757 -0.685", "O 1.259 -2.068 -0.229", "S 1.368 -0.821 0.548", "O 2.732 -0.389 0.740", "O 0.810 -1.115 1.985", "O 0.472 0.214 -0.007", "O -1.840 -4.253 1.142", "O -1.056 -2.950 -0.969", "O -1.704 -1.543 1.960", "H -0.864 2.391 1.012", "H 0.635 4.214 1.457", "H 1.313 1.998 2.041", "H 3.416 3.476 -1.933", "H 3.181 4.301 0.331", "H 1.829 5.236 -1.437", "H -1.647 -2.116 -0.948", "H -1.826 -0.025 -1.006", "H -2.680 -4.738 1.085", "H -1.197 -4.885 1.505", "H -2.062 -1.151 1.135", "H -3.253 -0.639 -1.099", "H -0.126 -2.622 -0.713", "H -1.368 -3.535 -0.199", "H -1.818 -2.509 1.832", "H -0.215 -1.292 1.976"], "intermediate 1": ["F 0.970 -2.570 0.800", "Si 1.426 -1.281 -0.190", "F 2.596 -2.211 -0.855", "F 1.868 -0.027 -1.289", "N 1.722 -0.239 1.167", "Si 1.555 -0.882 2.788", "Si 2.183 1.426 0.899", "O -1.657 1.929 0.146", "O -0.079 -1.293 -1.008", "S -1.345 -2.224 -0.996", "O -2.235 -1.569 -1.964", "O -1.905 -2.171 0.368", "O -0.951 -3.558 -1.385", "O 0.409 1.111 -3.259", "O -1.922 0.990 -2.323", "O -2.258 -0.046 1.677", "H 0.152 -1.239 3.115", "H 2.426 -2.055 3.035", "H 1.967 0.185 3.733", "H 3.484 1.579 0.208", "H 2.294 2.083 2.223", "H 1.154 2.179 0.134", "H -1.877 1.390 -1.402", "H -0.715 2.174 0.228", "H 0.982 0.716 -2.564", "H 0.732 2.018 -3.383", "H -1.996 0.763 1.101", "H -2.158 2.736 0.356", "H -2.089 -0.002 -2.199", "H -0.960 1.078 -2.733", "H -2.108 -0.913 1.124", "H -1.665 -0.077 2.451"], "saddle 2": ["F 0.655 -2.631 0.929", "Si 1.233 -1.432 -0.095", "F 2.538 -2.346 -0.420", "F 1.861 -0.243 -1.143", "N 1.220 -0.253 1.276", "Si 1.737 -0.976 2.854", "Si 1.843 1.414 0.963", "O -2.031 2.124 0.038", "O -0.137 -1.466 -1.076", "S -1.525 -2.250 -1.076", "O -2.266 -1.547 -2.130", "O -2.125 -2.049 0.243", "O -1.248 -3.632 -1.393", "O 0.512 1.171 -3.080", "O -1.903 1.031 -2.350", "O -1.268 0.074 1.621", "H 0.561 -1.545 3.538", "H 2.786 -1.986 2.615", "H 2.299 0.138 3.648", "H 3.287 1.375 0.657", "H 1.620 2.158 2.223", "H 1.047 2.040 -0.107", "H -1.981 1.456 -1.436", "H -1.398 2.860 0.104", "H 1.037 0.688 -2.408", "H 0.857 2.078 -3.078", "H -1.576 0.861 1.094", "H -2.898 2.509 0.250", "H -2.089 0.041 -2.253", "H -0.909 1.122 -2.653", "H -1.699 -0.713 1.192", "H -0.040 -0.071 1.454"], "intermediate 2": ["F -0.088 1.391 2.969", "Si 0.607 0.636 1.706", "F 2.085 1.278 2.073", "F 1.156 -0.881 1.884", "N -1.154 -0.141 1.329", "Si -2.224 0.921 0.311", "Si -2.005 -0.787 2.798", "O -0.046 0.347 -3.282", "O 0.515 1.300 0.175", "S 1.337 2.461 -0.594", "O 2.681 1.930 -0.793", "O 1.280 3.634 0.253", "O 0.582 2.591 -1.835", "O -0.693 -2.497 -0.267", "O 1.012 -1.621 -2.057", "O 3.110 -0.774 -0.892", "H -1.910 0.696 -1.108", "H -2.051 2.317 0.748", "H -3.608 0.475 0.600", "H -0.993 -1.299 3.739", "H -2.895 -1.870 2.329", "H -2.785 0.324 3.375", "H 0.365 -1.967 -1.364", "H -1.013 0.269 -3.247", "H -1.508 -2.840 -0.670", "H -0.343 -3.229 0.267", "H 3.907 -0.964 -1.410", "H 0.161 1.174 -2.783", "H 1.867 -1.287 -1.581", "H 0.571 -0.820 -2.542", "H 3.036 0.210 -0.866", "H -0.954 -0.978 0.736"], "saddle 3": ["F 0.097 1.748 1.311", "Si 0.226 0.131 1.134", "F -1.402 0.005 0.943", "F 0.308 -0.560 2.597", "N 2.162 0.441 1.110", "Si 3.165 -0.904 0.378", "Si 2.846 0.972 2.720", "O -2.361 2.318 -1.251", "O -0.780 -1.141 -2.068", "S -0.261 -2.017 -1.002", "O 0.562 -1.034 -0.044", "O 0.743 -2.941 -1.476", "O -1.314 -2.624 -0.205", "O 0.191 1.460 -1.573", "O -3.884 -1.497 0.041", "O -3.154 0.000 -1.905", "H 4.553 -0.565 0.779", "H 2.779 -2.176 1.007", "H 3.053 -0.862 -1.087", "H 1.831 1.748 3.451", "H 3.214 -0.272 3.424", "H 4.037 1.790 2.418", "H -2.916 0.973 -1.624", "H -1.390 2.165 -1.387", "H 2.267 1.246 0.474", "H -3.559 -0.503 -1.103", "H -2.614 3.000 -1.893", "H 0.878 1.890 -2.105", "H -4.018 -1.032 0.882", "H -2.997 -1.916 0.117", "H -2.267 -0.452 -2.047", "H 0.005 0.609 -2.016"], "intermediate 3": ["F -0.428 -1.121 -1.266", "Si 0.956 -0.249 -0.806", "F 1.897 -1.290 -1.723", "F 2.299 0.623 -0.333", "N 1.140 -1.373 0.767", "Si 2.637 -2.406 0.774", "Si -0.359 -2.287 1.245", "O -2.990 -0.252 -1.262", "O -1.349 2.084 1.702", "S 0.034 1.775 1.292", "O 0.755 1.013 2.309", "O -0.142 0.858 0.050", "O 0.741 2.986 0.875", "O 0.850 3.314 -1.838", "O -3.390 0.749 0.974", "O 0.736 0.821 -2.289", "H 2.381 -3.566 -0.100", "H 3.799 -1.609 0.351", "H 2.803 -2.856 2.174", "H -0.548 -3.395 0.293", "H -0.072 -2.828 2.594", "H -1.500 -1.363 1.302", "H -2.048 -0.530 -1.315", "H -3.212 0.326 0.008", "H -3.114 0.400 -1.970", "H 1.265 -0.670 1.524", "H 0.796 3.343 -0.851", "H 0.064 3.786 -2.156", "H -2.549 1.259 1.273", "H -3.524 0.015 1.601", "H 0.772 1.849 -2.151", "H 1.299 0.594 -3.049"], "saddle 4": ["F -0.517 -1.884 2.469", "Si -0.260 -0.888 1.218", "F -1.251 -1.717 0.170", "F 0.778 0.112 2.028", "N 1.215 -1.581 0.292", "Si 0.921 -2.217 -1.408", "Si 2.167 -2.796 1.291", "O -0.683 2.709 1.636", "O 2.779 0.731 -0.311", "S 1.844 1.739 -0.813", "O 0.496 0.906 -0.932", "O 2.170 2.239 -2.138", "O 1.585 2.816 0.150", "O -1.404 0.391 1.220", "O -1.558 2.182 -1.753", "O -3.393 0.562 -0.428", "H -0.075 -1.431 -2.141", "H 2.249 -2.128 -2.048", "H 0.523 -3.628 -1.236", "H 1.274 -3.940 1.541", "H 3.312 -3.177 0.440", "H 2.593 -2.113 2.523", "H 0.148 2.821 1.105", "H -1.325 3.329 1.254", "H 1.871 -0.771 0.173", "H -0.300 1.449 -1.295", "H -1.105 1.415 1.425", "H -2.210 0.381 0.603", "H -2.308 1.660 -1.388", "H -1.666 2.160 -2.717", "H -3.657 -0.258 -0.878", "H -4.210 0.928 -0.051"], "intermediate 4": ["F 0.019 2.870 -1.505", "Si -0.402 1.782 -0.372", "F -0.666 2.974 0.757", "F -1.979 1.344 -0.326", "N -0.169 0.397 -1.771", "Si -1.610 0.193 -2.864", "Si 1.377 0.549 -2.715", "O 0.714 0.982 0.537", "O 1.095 -2.559 1.780", "S 1.246 -2.421 0.324", "O -0.040 -2.122 -0.326", "O 2.156 -1.139 0.081", "O 1.983 -3.505 -0.281", "O 0.726 1.317 3.213", "O -2.206 -1.144 1.211", "O -0.523 -0.993 3.103", "H -2.116 1.535 -3.204", "H -2.602 -0.641 -2.164", "H -1.114 -0.495 -4.077", "H 2.406 1.168 -1.862", "H 1.760 -0.814 -3.135", "H 1.064 1.392 -3.886", "H -0.121 -0.503 -1.248", "H 1.651 -0.298 0.324", "H 0.792 1.248 1.489", "H -1.289 -0.938 2.404", "H 1.571 1.278 3.690", "H 0.245 2.073 3.590", "H -1.565 -1.540 0.578", "H -2.469 -0.302 0.802", "H 0.153 -1.603 2.662", "H -0.086 -0.086 3.190"], "saddle 5": ["F -1.754 -1.592 -0.753", "Si -2.153 -0.043 -0.792", "F -2.943 -0.019 -2.197", "F -3.353 0.317 0.195", "N -1.041 -0.262 1.527", "Si -1.370 1.199 2.457", "Si -1.502 -1.822 2.213", "O 0.287 1.009 -3.567", "O 3.121 1.058 -0.652", "S 2.257 1.010 0.517", "O 3.162 1.685 1.646", "O 1.052 1.837 0.402", "O 1.938 -0.343 0.965", "O -1.006 1.035 -1.087", "O 1.220 -2.180 -1.105", "O 2.173 -0.443 -2.723", "H -0.238 1.510 3.363", "H -2.582 0.920 3.264", "H -1.625 2.353 1.571", "H -1.276 -1.837 3.682", "H -0.671 -2.871 1.586", "H -2.939 -2.066 1.964", "H 1.393 0.129 -3.119", "H -0.274 0.582 -4.234", "H -0.048 -0.313 1.262", "H 2.685 1.733 2.498", "H -0.277 1.106 -2.768", "H -0.271 1.312 -0.482", "H 0.252 -2.256 -1.144", "H 1.400 -1.693 -0.273", "H 2.634 0.142 -2.063", "H 1.752 -1.199 -2.157"], "the products' complex": ["F -1.858 3.040 -1.264", "Si -0.988 1.759 -1.781", "F -0.540 2.598 -3.180", "F -1.458 0.898 -0.373", "N 1.419 0.472 1.088", "Si 3.161 -0.068 0.967", "Si 0.990 1.659 2.414", "O -1.781 0.581 -2.677", "O -0.194 -1.844 1.306", "S -1.610 -1.752 1.698", "O -1.890 -0.199 1.947", "O -1.906 -2.366 2.969", "O -2.501 -2.164 0.607", "O 0.596 1.608 -1.278", "O -1.830 -1.871 -1.934", "O 0.596 -2.350 -1.348", "H 3.557 -0.461 2.333", "H 3.911 1.105 0.482", "H 3.181 -1.196 0.020", "H 0.793 0.855 3.633", "H -0.222 2.372 1.979", "H 2.160 2.554 2.524", "H 1.130 0.892 0.158", "H -1.745 0.693 -3.640", "H 0.816 -0.381 1.184", "H -1.877 -0.891 -2.227", "H 1.192 -1.642 -1.641", "H 1.263 2.014 -1.852", "H -0.823 -2.086 -1.825", "H -2.186 -1.936 -0.995", "H -1.820 0.299 1.092", "H 0.464 -2.195 -0.387"], "saddle 6": ["F -0.255 -1.419 -0.828", "Si 0.883 -0.268 -0.422", "F 2.132 -1.181 -1.044", "F 1.876 0.981 0.023", "N 1.125 -1.086 1.323", "Si 2.823 -1.659 1.640", "Si -0.136 -2.319 1.768", "O -2.743 0.047 -0.595", "O -2.062 1.902 1.789", "S -0.650 1.833 1.471", "O 0.187 1.308 2.542", "O -0.594 0.688 0.308", "O -0.122 3.048 0.865", "O 0.600 3.127 -1.800", "O -1.599 0.029 -3.294", "O 0.583 0.559 -1.995", "H 3.790 -0.662 1.157", "H 2.923 -1.802 3.109", "H 2.975 -2.975 0.993", "H 0.142 -2.669 3.179", "H -1.471 -1.711 1.650", "H 0.049 -3.506 0.915", "H -1.694 0.375 -0.125", "H -3.432 0.704 -0.387", "H -3.031 -0.795 -0.194", "H 0.965 -0.294 1.980", "H -0.092 3.539 -2.340", "H 0.303 3.231 -0.867", "H -1.609 -0.820 -3.763", "H -2.231 -0.076 -2.559", "H -0.241 0.290 -2.526", "H 0.608 1.581 -1.974"], "intermediate 5": ["F -0.698 -2.047 1.616", "Si -0.300 -0.697 0.742", "F -0.832 -1.336 -0.698", "F 0.278 0.151 2.036", "N 1.488 -1.362 0.402", "Si 1.799 -1.930 -1.302", "Si 2.083 -2.543 1.659", "O -1.154 1.080 -2.497", "O 2.489 1.332 0.326", "S 1.331 2.065 -0.150", "O 0.197 0.856 -0.374", "O 1.455 2.628 -1.474", "O 0.739 2.953 0.834", "O -1.895 0.081 0.971", "O -1.819 2.488 1.870", "O -3.426 0.208 -1.094", "H 3.254 -2.195 -1.360", "H 1.050 -3.180 -1.513", "H 1.438 -0.858 -2.243", "H 1.745 -2.046 3.001", "H 1.482 -3.854 1.353", "H 3.550 -2.597 1.479", "H -1.124 1.972 -2.882", "H -0.823 0.485 -3.191", "H 2.084 -0.518 0.513", "H -0.336 0.968 -1.266", "H -1.891 1.018 1.384", "H -2.540 0.101 0.176", "H -1.803 2.543 2.839", "H -0.925 2.771 1.580", "H -4.113 0.887 -0.999", "H -2.781 0.574 -1.738"], "saddle 7": ["F -0.938 -1.924 -0.524", "Si -0.673 -1.151 0.924", "F -1.240 -2.363 1.838", "F -0.282 -0.165 2.192", "N 1.161 -1.496 0.709", "Si 1.759 -1.883 -0.986", "Si 1.787 -2.730 1.919", "O -0.943 2.069 -2.392", "O 2.347 1.096 1.037", "S 1.540 2.019 0.242", "O 0.539 1.017 -0.501", "O 2.280 2.727 -0.788", "O 0.704 2.907 1.056", "O -1.943 -0.069 0.526", "O -1.917 2.245 1.486", "O -2.892 0.223 -1.774", "H 3.188 -1.512 -0.945", "H 1.607 -3.344 -1.131", "H 1.046 -1.134 -2.024", "H 3.238 -2.821 1.656", "H 1.499 -2.209 3.266", "H 1.105 -4.002 1.631", "H -1.223 2.987 -2.241", "H -0.511 2.071 -3.262", "H 1.639 -0.603 0.972", "H -0.008 1.467 -1.221", "H -2.352 -0.028 -0.439", "H -1.963 0.895 0.951", "H -0.989 2.557 1.347", "H -2.477 2.842 0.965", "H -2.250 0.872 -2.151", "H -2.837 -0.562 -2.342"], "intermediate 6": ["F 1.103 -1.965 -1.436", "Si 1.646 -0.478 -0.890", "F 3.131 -0.792 -1.469", "F 2.153 1.004 -0.327", "N 1.329 -1.026 0.844", "Si 2.846 -1.647 1.684", "Si -0.067 -2.208 1.069", "O -3.087 0.964 -0.895", "O -1.836 1.837 2.914", "S -0.812 1.694 1.894", "O 0.464 1.193 2.405", "O -1.252 0.516 0.918", "O -0.677 2.893 1.059", "O -0.141 2.672 -1.583", "O -1.684 -0.704 -2.597", "O 0.454 0.287 -1.809", "H 3.765 -0.500 1.786", "H 2.388 -2.129 3.001", "H 3.374 -2.735 0.845", "H -0.551 -1.955 2.438", "H -1.104 -2.024 0.049", "H 0.562 -3.543 0.989", "H -1.994 0.761 0.280", "H -3.101 1.868 -1.251", "H -4.003 0.777 -0.629", "H 1.078 -0.163 1.388", "H 0.590 3.264 -1.820", "H -0.310 2.821 -0.617", "H -1.789 -1.627 -2.314", "H -2.310 -0.184 -2.036", "H -0.409 -0.209 -2.178", "H 0.245 1.339 -1.713"], "saddle 8": ["F -0.207 -1.586 3.172", "Si -0.230 -0.884 1.706", "F -1.159 -2.146 1.107", "F 0.720 0.366 2.267", "N 1.133 -1.389 0.561", "Si 0.597 -2.128 -1.041", "Si 2.388 -2.459 1.378", "O -1.868 1.836 -2.103", "O 2.555 0.929 -0.334", "S 1.646 1.794 -1.085", "O 0.415 0.821 -1.341", "O 2.162 2.217 -2.374", "O 1.124 2.918 -0.294", "O -1.405 0.222 1.241", "O -1.077 2.616 1.175", "O -3.144 -0.112 -0.568", "H -0.708 -1.615 -1.468", "H 1.682 -1.800 -1.983", "H 0.567 -3.583 -0.785", "H 3.026 -1.635 2.420", "H 1.663 -3.618 1.924", "H 3.327 -2.843 0.305", "H -2.052 2.727 -1.761", "H -2.003 1.895 -3.063", "H 1.662 -0.516 0.324", "H -0.420 1.283 -1.674", "H -2.141 -0.009 0.550", "H -1.236 1.362 1.249", "H -0.927 2.984 2.062", "H -0.237 2.776 0.657", "H -2.795 0.547 -1.212", "H -3.059 -0.971 -1.012"]}, "run_times": ["search by a learned potential (OrbMol-v2) plus a model of solvation (32 atoms): 1,103 s on 32 vCPUs (AMD EPYC).", "convergence of saddles, with the descents to their ends, by B3LYP-D4 in C-PCM water, in PySCF, 17 runs (32 atoms): 385 to 2,818 s each on 16 vCPUs (AMD EPYC, Intel Xeon).", "relaxation of the lowest candidates by B3LYP-D4 in C-PCM water, in PySCF, 9 runs (32 atoms): 144 to 1,360 s each on 16 vCPUs (AMD EPYC, Intel Xeon).", "vibrations by B3LYP-D4 in C-PCM water, in PySCF, 16 runs (32 atoms): 1,046 to 2,416 s each on 32 vCPUs (AMD EPYC, Intel Xeon).", "def2-TZVPD single points in PySCF, in four functionals in SMD water, and in ωB97M-V also in C-PCM and a vacuum, 21 runs (32 atoms): 914 to 1,530 s each on 8 vCPUs (AMD EPYC, Intel Xeon).", "search by a learned potential (OrbMol-v2) plus a model of solvation, 2 runs (13 to 19 atoms): 105 to 861 s each on 16 vCPUs (AMD EPYC).", "relaxation of the lowest candidates by B3LYP-D4 in C-PCM water, in PySCF, 4 runs (3 to 13 atoms): 16 to 225 s each on 4 vCPUs (AMD EPYC).", "vibrations by B3LYP-D4 in C-PCM water, in PySCF, 2 runs (13 to 19 atoms): 154 to 285 s each on 16 vCPUs (AMD EPYC, Intel Xeon).", "relaxation of the lowest candidates by B3LYP-D4 in C-PCM water, in PySCF (19 atoms): 231 s on 8 vCPUs (AMD EPYC).", "search by a learned potential (OrbMol-v2) plus a model of solvation, 3 runs (3 to 10 atoms): 10 to 133 s each on 4 vCPUs (AMD EPYC).", "vibrations by B3LYP-D4 in C-PCM water, in PySCF, 3 runs (3 to 10 atoms): 7 to 86 s each on 4 vCPUs (AMD EPYC).", "def2-TZVPD single points in PySCF, in four functionals in SMD water, and in ωB97M-V also in C-PCM and a vacuum, 5 runs (3 to 19 atoms): 18 to 340 s each on 4 vCPUs (AMD EPYC)."]}